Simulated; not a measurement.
{"formula": "TlBiMnCl6", "space_group": "P-31c", "property": "magnetic ordering temperature, exchange couplings and magnons", "method": {"name": "r²SCAN+U+rVV10 (U = 1.7 eV on Mn) fit to collinear orders' energies, with a classical Monte Carlo", "program": "The DFT code and UppASD 6.0.2", "known_error": "On oxides and fluorides with a U it was mostly too low, and came within a quarter of the measured ordering temperature for 7 of 9 in our first test but only 1 of 11 in a second, where it gave 0.1 to 2 times the measured one, and it was far too high for a ferromagnetic iodide."}, "notes": ["These values belong to the calculated collinear order, which may well not be the real one, and another order would have others.", "The couplings are from the energies of collinear orders, with the relaxed crystal held. 9 runs were made, in cells of up to 36 atoms. The k-meshes have 8 to 32 points.", "The Curie–Weiss temperature is much rougher than an ordering temperature, and can have the wrong sign where couplings compete.", "With the same couplings, quantum spins S would have mean-field and Curie–Weiss temperatures (S + 1)/S times as large as these classical ones.", "With a U the couplings and magnons may still be too strong. Classical spins order too low, which can hide that in the temperature.", "The values leave out spin–orbit coupling.", "The remaining notes are on the crystal's structure and ground state.", "In our tests on five chlorides and bromides, the gap in r²SCAN with a U was up to 1.5 eV too narrow.", "With spin–orbit coupling a gap in r²SCAN+U+rVV10 is usually too narrow, so it needn't be nearer the real one than the gap without.", "r²SCAN+U+rVV10 can choose the wrong magnetic order, or give one to a crystal that really has none."], "caution": "Some of these results are doubtful; see the notes after them.", "structure": {"cell": {"a": 6.865, "c": 13.297}, "sites": [["Tl", "2b", 0, 0, 0], ["Bi", "2c", "1/3", "2/3", 0.25], ["Mn", "2d", "2/3", "1/3", 0.25], ["Cl", "12i", 0.0191, 0.3839, 0.637]], "relaxed_in": "r²SCAN+U+rVV10 (U = 1.7 eV on Mn)", "starting_structure": "a calculated one from the Alexandria database"}, "values": {"neel_temperature_K": null}, "ground_state": {"method": "r²SCAN+U+rVV10", "program": "dft", "energy_above_hull_meV_per_atom": 29, "magnetic_order": "antiferromagnetic", "kind_of_order_is_decided_in_this_method": false}, "notes_on_the_results": {"notes": ["The fit is too poor for any of the figures below to be given as a value. Such a misfit comes from couplings of more than two spins, from orbitals that are filled differently in different orders, or from longer couplings than could be fitted.", "They are fitted to E = −Σ J e·e over pairs of unit vectors, so a positive J favours parallel spins. There are 2 couplings, out to 7.7 Å, which take in those of longer bonds. Of the couplings, 1 is too small to tell from none, and taken as none. The fit misses the energies by 0.09 meV per spin, where those energies span 0.47 meV per spin. The spins are Mn 5.0 μB, by the orders' net moments.", "The chief couplings in meV, each with the first atom's number of such neighbours and how their spins lie: Mn–Mn −0.08 (6 at 6.87 Å, 67% opposed).", "All of one atom's couplings add up to: Mn +0.15 meV. In such a sum each counts as positive where it favours this order. In the model, parallel spins lie 0.31 meV per spin above this order, with the structure held.", "Cooled in UppASD, the model ends in a spiral or canted state, 0.04 meV per spin below this order. That gain is 33.3% of the cooled state's energy. In that state the Mn–Mn pairs at 6.87 Å that are parallel in this order have a mean cosine of −0.50, and the Mn–Mn pairs at 6.87 Å that are opposed in this order have a mean cosine of −0.50. The gain is under twice what the fit misses its own energies by, so it doesn't show which state is really lower.", "In a classical Monte Carlo (UppASD) the cooled state orders at 0.28 K, against 0.89 K in mean field. That state isn't the collinear order that was calculated. In one direction its order has next to no stiffness, since its layers or chains are hardly coupled or since couplings cancel, and a lone layer or chain of such spins never quite orders. So the Monte Carlo's figure is only an estimate: the temperature at which the order spreads across the finite sample that was simulated, or across one of its layers. Whether and where the real crystal orders would depend on its anisotropy and on quantum fluctuations, which are left out. The Curie–Weiss temperature is −1.8 K for these classical spins.", "The remaining notes are on the crystal's structure and ground state.", "The magnetic order is undecided, since the lowest states are too close to rank with confidence.", "The gap depends on the order: in r²SCAN+U+rVV10 and on the same k-points, another state, with a net moment of 5.0 μB per formula unit, has a gap that is 0.20 eV narrower.", "The ground state's band edges weren't searched for again with spin–orbit coupling, so its gap with that may be too wide."]}, "run_times": {"this_property": ["r²SCAN+U+rVV10 single point, 7 runs (36 atoms, spin-polarised): from 11 s (12 k-points) to 29 s (8 k-points) on 16 vCPUs, summing to 2.2 min.", "r²SCAN+U+rVV10 single point, 2 runs (18 atoms, 32 k-points, spin-polarised): 25 to 27 s each on 4 vCPUs (Intel Xeon).", "UppASD, classical Heisenberg Monte Carlo temperature scan with the model's ground state (4 spins and 12 couplings per cell, supercells of some thousands of spins): 91 s on 16 vCPUs (AMD EPYC).", "Together these used 63 vCPU-minutes."]}}